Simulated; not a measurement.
{"formula": "Bi3O4Cl", "space_group": "C2/c", "property": "the gap and the moments in a hybrid functional", "method": {"name": "a hybrid functional, starting from the crystal as relaxed in r²SCAN", "program": "dft", "settings": {"hybrid": "r2SCANh"}, "run_in": "r²SCANh", "as_run": ["The DFT code calculated the crystal as relaxed in r²SCAN, with no atom moved, in r²SCANh, which has 10% exact exchange at every range, with the rest of exchange and correlation from r²SCAN."], "in_general": "Bands and any moments are made self-consistent in the hybrid from the ground state's magnetic order, with atoms held and without spin–orbit coupling. The less a crystal screens, the more exact exchange it needs. In our tests against 125 nonmagnetic solids' measured gaps, HSE06 was mostly nearer where PBE0 gave under 5 eV, which averaged 0.5 too wide. PBE0 was nearer above. Beyond 6.5 eV both fell short. The DFT code gives the levels and the moments, and our own scripts find the band edges among them.", "caveats": ["Spin–orbit coupling, which is left out, may narrow this gap. In our tests on 266 insulators with bismuth, pooled over methods from PBE and r²SCAN to hybrids and G₀W₀, it took 0.45 eV off the gap in the median, and up to 1.7."]}, "notes": ["The DFT code calculated the crystal as relaxed in r²SCAN, with no atom moved, in r²SCANh, which has 10% exact exchange at every range, with the rest of exchange and correlation from r²SCAN."], "values": {"band_gap_by_r²SCANh_in_eV": 3.64}, "structure": {"cell": {"a": 19.452, "b": 5.692, "c": 5.73, "beta": 105.69}, "sites": [["Bi", "4e", 0, 0.704, 0.25], ["Bi", "8f", 0.1455, 0.2051, 0.4365], ["O", "8f", 0.0648, 0.4312, 0.4829], ["O", "8f", 0.0927, 0.039, 0.1082], ["Cl", "4c", 0.25, 0.25, 0]], "relaxed_in": "r²SCAN", "starting_structure": "a measured one from the Crystallography Open Database"}, "notes_on_the_results": {"notes": ["Band gap (r²SCANh): 3.64 eV, indirect, from the zone-boundary point k = (0.5, 0.5, 0) to the zone-boundary point k = (1, 0, 0). The least direct gap is 3.69 eV, at the zone-boundary point k = (1, 0, 0). Spin–orbit coupling, which is left out, may narrow this gap. In our tests on 266 insulators with bismuth, pooled over methods from PBE and r²SCAN to hybrids and G₀W₀, it took 0.45 eV off the gap in the median, and up to 1.7. r²SCAN's own gap is 3.00 eV, and its least direct gap is 3.08 eV. Here k is in the reciprocal axes of the conventional cell."]}, "run_times": {"this_calculation": ["r²SCANh single point with band energies (16 atoms, 20 k-points, bands at 5 k-points): 17 s on 16 vCPUs (AMD EPYC)."]}}